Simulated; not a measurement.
{"formula": "Ti8Sn2Sb", "space_group": "C2/m", "property": "electric field gradients and quadrupole couplings", "method": {"name": "r²SCAN", "program": "dft", "known_error": "In our tests on 74 crystals, none a known magnet or with a U, 83 quadrupole couplings lay typically 10% from the measured ones, but small ones can be far off, and in four salts with nearly degenerate d orbitals Fe's Mössbauer splittings were mostly 1.6 to 3 times too large."}, "notes": ["The gradients are for atoms at rest. Vzz is the tensor's principal value of largest size. A coupling is the size of eQVzz/h, for the isotope's tabulated quadrupole moment Q (Stone, IAEA, INDC(NDS)-0833, 2021). A site's number counts its element's sites in the structure's order.", "Spin–orbit coupling is left out, which can move the gradients at and beside Sn and Sb. In our tests it moved some heavy elements' by next to nothing, and Bi's in Bi₂Se₃ by over half.", "The gradients are those of the magnetic state, whose order, uneven filling of the orbitals or slight distortion can give a site a gradient or an asymmetry that the structure's symmetry forbids. Where it makes a site's atoms differ, the largest is given. An NQR line leaves out the hyperfine field of that order, which would split it.", "The remaining notes are on the crystal's structure and ground state.", "r²SCAN can give a metal moments that are too large, or that the real one lacks, and can choose the wrong order."], "caution": "Some of these results are doubtful; see the notes after them.", "structure": {"cell": {"a": 16.027, "b": 4.758, "c": 5.295, "beta": 94.31}, "sites": [["Ti", "4i", 0.0888, 0, 0.5352], ["Ti", "4i", 0.1731, 0, 0.1029], ["Ti", "4i", 0.2664, 0, 0.6664], ["Ti", "4i", 0.4542, 0, 0.7289], ["Sn", "4i", 0.3507, 0, 0.2088], ["Sb", "2a", 0, 0, 0]], "relaxed_in": "r²SCAN", "starting_structure": "a calculated one from the Alexandria database"}, "values": {"sites": {"Ti1": {"Vzz_1e21_V_per_m2": 1.77, "asymmetry": 0.85, "isotope": "49Ti", "quadrupole_coupling_size_MHz": 10.6, "highest_NQR_line_MHz": 2.1}, "Ti2": {"Vzz_1e21_V_per_m2": -3.72, "asymmetry": 0.14, "isotope": "49Ti", "quadrupole_coupling_size_MHz": 22.2, "highest_NQR_line_MHz": 4.75}, "Ti3": {"Vzz_1e21_V_per_m2": -1.33, "asymmetry": 0.38, "isotope": "49Ti", "quadrupole_coupling_size_MHz": 7.93, "highest_NQR_line_MHz": 1.67}, "Ti4": {"Vzz_1e21_V_per_m2": 1.01, "asymmetry": 0.14, "isotope": "49Ti", "quadrupole_coupling_size_MHz": 6.04, "highest_NQR_line_MHz": 1.29}, "Sn": {"Vzz_1e21_V_per_m2": 4.72, "asymmetry": 0.14}, "Sb": {"Vzz_1e21_V_per_m2": 6.71, "asymmetry": 0.76, "Vzz_axis": "along c", "isotope": "121Sb", "quadrupole_coupling_size_MHz": 88.1, "highest_NQR_line_MHz": 24.3}}}, "ground_state": {"method": "r²SCAN", "program": "dft", "energy_above_hull_meV_per_atom": 47, "magnetic_order": "antiferromagnetic"}, "notes_on_the_results": {"notes": ["By Löwdin's projections, Sb's p orbital along the axis of Vzz holds 1.28 electrons, and the two across it 1.29 each on average. These counts move charge from anions to cations, so they compare only between sites with like neighbours, and to about 0.03 electron. In our tests an imbalance of under 0.2 electron followed the gradient poorly.", "At Ti1, Ti2, Ti3, Ti4 and Sn, a coarser mesh of k-points may change the gradient by up to a quarter, or by 0.04 × 10²¹ V/m² where it is small.", "Where the asymmetry is near 1, Vzz's sign and axis say little."]}, "run_times": {"this_property": ["r²SCAN single point with electric field gradients, 2 runs (11 atoms, spin-polarised): 90 s (450 k-points) and 2.6 min (972 k-points) on 16 vCPUs (AMD EPYC).", "r²SCAN single point (11 atoms, 450 k-points, spin-polarised): 1.7 min on 16 vCPUs (AMD EPYC).", "Together these used 94 vCPU-minutes."]}}